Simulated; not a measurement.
{"formula": "CaZrRuO6", "space_group": "P-31c", "property": "magnetic ordering temperature, exchange couplings and magnons", "method": {"name": "r²SCAN linear response, with a classical Monte Carlo", "program": "The DFT code and UppASD 6.0.2"}, "notes": ["These values belong to the calculated collinear order, which may well not be the real one, and another order would have others.", "The spins are turned slightly, with all the electrons free to relax, and the energy is mapped on E = −Σ J e·e over pairs of unit vectors, so a positive J favours parallel spins.", "The Curie–Weiss temperature is much rougher than an ordering temperature, and can have the wrong sign where couplings compete.", "A coupling's neighbours are the number of such pairs that an atom of its first site has, on average.", "The remaining notes are on the crystal's structure and ground state.", "Without a U, r²SCAN can turn an insulating oxide or halide with moments into a metal.", "r²SCAN can give a metal moments that are too large, or that the real one lacks, and can choose the wrong order."], "caution": "Some of these results are doubtful; see the notes after them.", "values": {"curie_temperature_K": 219, "mean_field_temperature_K": 284, "curie_weiss_temperature_K": 284, "model_keeps_the_order": true, "magnon_bandwidth_meV": 99, "spin_wave_stiffness_meV_Å2": 324, "exchange_stiffness_pJ_per_m": 2.2, "mean_spins_with_what_they_induce_μB": {"Ru": 2.0}, "chief_couplings": [{"pair": "Ru–Ru", "distance_Å": 5.31, "neighbours": 6, "J_meV": 6.46}, {"pair": "Ru–Ru", "distance_Å": 5.76, "neighbours": 6, "J_meV": 6.36}, {"pair": "Ru–Ru", "distance_Å": 9.46, "neighbours": 6, "J_meV": -0.21}, {"pair": "Ru–Ru", "distance_Å": 9.46, "neighbours": 6, "J_meV": -0.08}]}, "structure": {"cell": {"a": 5.305, "c": 9.761}, "sites": [["Ca", "2b", 0, 0, 0], ["Zr", "2c", "1/3", "2/3", 0.25], ["Ru", "2d", "2/3", "1/3", 0.25], ["O", "12i", 0.0246, 0.3764, 0.6404]], "relaxed_in": "r²SCAN", "starting_structure": "a calculated one from the Alexandria database"}, "ground_state": {"method": "r²SCAN", "program": "dft", "energy_above_hull_meV_per_atom": 120, "magnetic_order": "ferromagnetic"}, "notes_on_the_results": {"notes": ["An oxide or a halide without a gap is often a false metal, whose couplings can be far from the real crystal's.", "In this calculation it is a metal.", "All of one atom's couplings add up to: Ru +73.4 meV. The model fades them out between 12 and 24 Å, and each sum is of the faded ones, though the chief couplings are given whole.", "In the model this order is stable against every small turn, so no spiral, canting or other order lies lower.", "The magnons are from linear spin-wave theory without anisotropy. Their stiffness is the geometric mean of three principal values that run from 290 to 400 meV Å². The higher magnons would be broadened by the electrons' spin flips.", "The response is on a k-mesh of 500 points, with a smearing of 0.1 eV.", "A metal's distant couplings converge slowly. In our test on 142 metals of up to 16 atoms, by the force theorem, a k-mesh 1.5 times as fine, with the couplings faded out by 36 Å, changed the mean-field temperature by a median 1%. It changed those stiffnesses and magnon speeds that we would give as values by a median 3%, and one in ten by over 14%, and it reversed the order's stability against small turns in 9 of the metals.", "The remaining notes are on the crystal's structure and ground state.", "The Ru ions lie on a symmetry axis and, by a rough count from the net moment, may have their d level partly filled. Uniform strains that split it led to no clearly lower state, but no run started from a Jahn–Teller distortion that alternates from ion to ion. So r²SCAN could have missed a gap that needs such a distortion, or an order of the orbitals or charges.", "The ground state leaves out spin–orbit coupling, which is strong on Ru, and can change or remove the moments, and with them the order and any gap."]}, "run_times": {"this_property": ["r²SCAN single point (18 atoms, 75 k-points, spin-polarised, light settings): 11 s on 4 vCPUs (AMD EPYC).", "r²SCAN single point with exchange couplings (18 atoms, 500 k-points, spin-polarised): 13 min on 8 vCPUs (Intel Xeon).", "UppASD, classical Heisenberg Monte Carlo temperature scan with the model's ground state and spin waves (2 spins and 466 couplings per cell, supercells of some thousands of spins): 2.8 min on 2 vCPUs (AMD EPYC).", "Together these used 1.8 vCPU-hours."]}}